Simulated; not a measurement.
{"formula": "LuTe3", "space_group": "Cmcm", "property": "orbital make-up of the electronic states", "method": {"name": "r²SCAN+rVV10, with Löwdin's projections of the states", "program": "our DFT code", "known_error": "In our tests on 61 crystals, our DFT code and VASP agreed within 0.05 eV on a centre and 1 point on a share nine times in ten, but another choice of orbitals often changes a share by 10 to 60% of itself, and typically moves a centre by 0.1 eV, or by 0.3 for an early metal's d and 0.7 for a metal's p."}, "notes": ["Our DFT code projects the states on free atoms' orbitals, made orthogonal by Löwdin's method, and our own script averages over energy, so counts and shares are approximate.", "A shell's centre is the mean energy of the middle 80% of its filled states, over all its element's atoms, and its marks are the means around their 10% and 90% points. Its count includes its share of the bonds, so a formally empty shell has one too.", "Energies are from the Fermi level, and states are counted down to −12 eV, or −17 for Lu 5d, Te 5s and Te 5p. A shell may have gaps between its marks, so its centre is a mean and needn't be a level. Weight in a distant band can pull a mark far out, and the centre too.", "Densities of states are of both spins, and are converged to about 5%, except beside narrow peaks and in dips. Those at the Fermi level are averaged over about 0.1 eV, so beside a steep edge they take in its tail.", "The rest of the states lies in shells that aren't named, such as most elements' outer s, or in no orbital, as between the atoms. Most metals' empty p shells aren't projected on, so their neighbours' counts and shares take in part of that weight.", "The d shell of Lu is wide enough to take in part of the neighbours' states, so its weight in the filled states and at the Fermi level can be too high.", "r²SCAN puts Lu's filled 4f levels too high, so their centre is too shallow.", "These states are calculated without spin–orbit coupling, which would split Lu 4f and Te 5p."], "structure": {"cell": {"a": 4.223, "b": 25.357, "c": 4.346}, "sites": [["Lu", "4c", 0, 0.1709, 0.25], ["Te", "4c", 0, 0.2937, 0.25], ["Te", "4c", 0, 0.5737, 0.25], ["Te", "4c", 0, 0.9262, 0.25]], "relaxed_in": "r²SCAN+rVV10", "starting_structure": "a calculated one from the Materials Project"}, "values": {"filled_shells": {"Lu 5d": {"electrons_per_atom": 2.1, "centre_eV": null, "lower_mark_eV": null, "upper_mark_eV": -0.9}, "Lu 4f": {"electrons_per_atom": 14.0, "centre_eV": -5.4, "lower_mark_eV": -5.4, "upper_mark_eV": -5.4}, "Te 5s": {"electrons_per_atom": 1.8, "centre_eV": -11.28, "lower_mark_eV": -13.3, "upper_mark_eV": -6.9}, "Te 5p": {"electrons_per_atom": 4.2, "centre_eV": -2.94, "lower_mark_eV": -6.0, "upper_mark_eV": -0.8}}, "states_at_the_fermi_level_per_eV_per_atom": 0.2, "mean_states_per_eV_per_atom_in_ranges_from_the_fermi_level": {"−1.5 to 0 eV": 0.62, "−0.3 to 0 eV": 0.29, "0 to 0.3 eV": 0.19, "0 to 1.5 eV": 0.18}, "shares_at_the_fermi_level_percent": {"Te 5p": 85, "Te 5s": 6, "Lu 5d": 5, "the rest": 4}, "states_at_the_fermi_level_per_eV_per_atom_of_its_element": {"Lu 5d": 0.037, "Lu 4f": 0.001, "Te 5s": 0.017, "Te 5p": 0.23}}, "ground_state": {"method": "r²SCAN+rVV10", "program": "our DFT code", "energy_above_hull_meV_per_atom": 30, "magnetic_order": "none"}, "notes_on_the_results": {"notes": ["Part of Lu 5d lies far down, among the s bands, which pull its lower mark down to −10.9 eV, and can pull its centre too, which comes out at −3.33 eV, so neither is given as a value.", "Within 1.5 eV of the Fermi level the density of states, per eV and atom and averaged over about 0.1 eV, is highest (1.06) at −1.45 eV. Within 1.5 eV of the Fermi level it is lowest (0.17) at +0.75 eV."]}, "run_times": {"this_property": ["Our DFT code, r²SCAN+rVV10 single point with density of states (8 atoms, 648 k-points, 3,840-point k-mesh for the density of states): 59 s on 16 vCPUs (AMD EPYC)."]}}